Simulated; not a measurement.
{"material": "amorphous La₅₀Pb₁₉Hf₁₇Bi₁₄ oxide", "nominal_atomic_percent": {"Bi": 5.62, "Hf": 6.83, "La": 20.08, "O": 59.84, "Pb": 7.63}, "how_its_cells_were_made": "The learned potential PET-MAD-S 1.6 cooled 6 melts of about 101 atoms (starting temperature 3600 to 4300 K) at 80 to 95 K/ps, with its pressure corrected to DFT's, to 45% of their starting temperature, and then to 300 K in a few ps. VASP, in r²SCAN+rVV10 without spin, then relaxed each glass's atoms and volume at 0 K. Springs kept the hot anions from pairing. So fast a quench leaves more disorder than a real glass has, and the composition may really crystallise or unmix.", "cell": "Number 4 of 6. One cell's values scatter about the glass's.", "atoms_in_the_cell": {"Bi": 6, "Hf": 7, "La": 20, "O": 61, "Pb": 8}, "structure": {"method": "A learned potential's quench, last relaxed in r²SCAN+rVV10 by our DFT code.", "cubic_cell_side_angstrom": 11.929, "positions_angstrom": {"Bi": [[0.05, 9.47, 1.09], [0.63, 8.05, 5.53], [5.2, 10.09, 4.62], [2.57, 4.99, 5.56], [6.66, 6.98, 2.87], [8.45, 4.2, 1.8]], "Hf": [[11.34, 3.63, 11.72], [7.01, 10.71, 7.01], [0.94, 9.57, 9.78], [9.79, 0.4, 1.46], [3.81, 8.89, 11.27], [0.31, 11.16, 7.32], [3.92, 4.23, 8.66]], "La": [[7.07, 10.15, 1.07], [0.45, 2.76, 3.13], [9.71, 11.9, 9.78], [0.7, 2.35, 8.59], [4.0, 11.91, 9.7], [9.75, 5.16, 5.54], [6.09, 5.39, 11.29], [6.81, 8.5, 9.59], [6.09, 5.12, 5.95], [9.73, 9.48, 3.88], [1.01, 0.66, 11.78], [3.86, 11.76, 1.76], [3.75, 8.35, 7.61], [7.16, 1.07, 3.77], [3.5, 1.39, 6.09], [11.68, 6.14, 2.53], [9.56, 7.16, 11.55], [8.94, 4.13, 9.25], [6.34, 1.98, 7.97], [6.71, 1.81, 11.88]], "O": [[4.47, 0.12, 4.23], [11.05, 9.91, 8.61], [1.75, 1.11, 2.13], [4.26, 5.3, 4.24], [8.46, 0.17, 11.89], [1.75, 9.77, 7.88], [8.64, 1.96, 2.16], [3.68, 5.01, 10.57], [1.47, 0.77, 6.82], [10.79, 0.61, 7.65], [3.49, 1.21, 11.71], [11.67, 10.1, 5.68], [10.27, 5.1, 0.88], [2.39, 8.02, 9.8], [4.4, 6.0, 7.67], [11.18, 11.18, 2.67], [8.57, 11.25, 2.72], [4.86, 10.45, 0.02], [10.75, 2.28, 10.29], [8.58, 1.9, 8.53], [2.16, 10.37, 11.21], [7.9, 6.35, 9.95], [11.74, 8.37, 10.98], [6.46, 3.2, 4.37], [4.94, 9.47, 2.65], [10.98, 5.13, 10.24], [7.81, 6.08, 4.41], [1.21, 2.98, 10.98], [4.55, 9.53, 9.44], [0.34, 8.4, 3.53], [3.51, 9.14, 5.31], [5.86, 3.85, 9.4], [0.82, 4.28, 1.46], [8.23, 3.7, 11.59], [6.1, 8.9, 7.2], [6.03, 0.87, 9.95], [7.94, 10.57, 8.69], [7.68, 6.35, 1.13], [10.39, 8.14, 1.69], [3.34, 2.16, 8.64], [10.98, 11.2, 0.01], [5.38, 7.64, 11.3], [5.18, 11.82, 7.29], [10.56, 4.32, 3.6], [1.84, 4.48, 8.29], [5.95, 3.88, 1.27], [8.02, 4.33, 6.95], [0.75, 11.79, 9.46], [10.51, 7.48, 5.66], [0.82, 5.83, 4.63], [7.55, 0.6, 6.13], [7.7, 8.73, 2.93], [2.69, 7.74, 0.66], [11.14, 2.0, 1.1], [8.6, 9.89, 5.96], [4.64, 3.42, 6.76], [8.21, 9.05, 11.29], [6.09, 0.48, 1.78], [2.13, 3.07, 4.86], [10.89, 4.12, 7.5], [2.22, 10.15, 2.42]], "Pb": [[1.78, 6.32, 11.13], [9.46, 1.84, 6.48], [0.08, 5.81, 8.37], [1.16, 11.38, 3.85], [9.53, 8.62, 7.5], [4.69, 3.39, 3.09], [3.04, 3.4, 0.28], [3.0, 8.11, 2.91]]}}, "density": {"method": "The volume that VASP's r²SCAN+rVV10 gave after the learned potential's quench.", "known_error": "It was 4% from the measured density (root mean square) in 45 oxide glasses and dense films.", "g_per_cm3": 7.74}, "thermal_conductivity": {"method": "Calculated by the harmonic theory of Allen and Feldman, in r²SCAN+rVV10 without spin, by our plane-wave PAW DFT code. That relaxed the cell's atoms again at its volume, to 0.003 eV/Å, and found its force constants by perturbation theory, at 500 eV and Γ. They were interpolated to 4×4×4 wavevectors, with the long-ranged forces of the Born charges. A mode's diffusivity sums its couplings to the others by the heat flux, and we gave that sum's delta function a Gaussian's standard deviation of 0.76 meV, which is four spacings of the lower half of the modes. The modes have Bose–Einstein statistics, and the structure is frozen at every temperature. Anharmonicity, the long free paths of sound waves, any electrons' heat and a film's interfaces are left out.", "known_error": "It usually reads low, and it failed its check on films. For about 55 bulk oxide glasses at room temperature, it gave a median 0.8 of the measured value, and 0.65 to 1.1 for eight in ten. About a quarter of those were measured as diffusivities, which we multiplied by our own heat capacities. For 19 oxide and nitride films the median was 0.8 too, but that range was 0.5 to 1.6, and it predicted the changes between one laboratory's films no better than assuming none. In–Zn and In–Ga–Zn oxides read 0.45 to 0.75, and no oxide of Hf or Zr could be checked. Other temperatures are nearly unchecked, and the cold values can be much lower still, as Si₃N₄'s was at 100 K.", "at_300_k_w_per_m_k": 0.618, "along_x_y_and_z_at_300_k_w_per_m_k": [0.645, 0.61, 0.599], "by_temperature_w_per_m_k": {"100 K": 0.359, "150 K": 0.467, "200 K": 0.539, "250 K": 0.586, "300 K": 0.618, "400 K": 0.655, "500 K": 0.674, "600 K": 0.685}}, "dielectric_response": {"method": "Perturbation theory in r²SCAN+rVV10 by our DFT code, on a shifted 2×2×2 mesh, with the ions' part from the harmonic modes at Γ. One soft mode can dominate that part in a cell.", "known_error": "These weren't themselves checked against measurements. In 356 oxide cells both constants were a median 2% above those of a method in VASP, whose static constant erred by about 25% against measured oxides. That one was 1.6 to 1.8 times too high for five of nine films with much La or Zr, and only 0.4 to 0.6 of the four highest measured constants, those of Nb₂O₅, SrTa₂O₆, LaLuO₃ and a bismuth borate.", "electronic_dielectric_constant": 4.83, "static_dielectric_constant": 24.5, "mean_born_charges_e": {"Bi": 3.62, "Hf": 4.91, "La": 4.23, "O": -2.67, "Pb": 2.78}}, "run_times": ["r²SCAN+rVV10 relaxation, perturbation theory with a field and Allen–Feldman sums in our DFT code (102 atoms): 1,001 s on 16 vCPUs (AMD EPYC)."]}